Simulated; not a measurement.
{"formula": "Ti2MnCoPt2Ga2", "space_group": "P-4m2", "property": "plasma frequency and Fermi velocity", "method": {"name": "r²SCAN", "program": "The DFT code and BoltzTraP2 26.3.1", "known_error": "In our tests on 28 metals, its plasma frequencies missed the measured ones by 13% in the median and were mostly too high, most of all in the magnets Fe and FeSn, at 1.7 and 2.6 times the measured."}, "notes": ["BoltzTraP2 interpolated the bands from 168 irreducible k-points. The sums over the Fermi surface are at 300 K, without spin–orbit coupling. The plasma frequency is Drude's, unscreened. All electrons are taken to have one mean free path λ, which isn't calculated. Correlations that make electrons heavier are left out.", "These are the figures of the magnetic order that is given, and can change much with that order.", "The remaining notes are on the crystal's structure and ground state.", "r²SCAN puts the magnetic metals Cr, Fe and Co too low in energy beside many of their compounds, so one that has been made can seem unstable, most of all where that element is among its competing phases.", "r²SCAN can give a metal moments that are too large, or that the real one lacks, and can choose the wrong order."], "caution": "The crystal's structure or ground state is in some doubt; see the notes after the results.", "values": {"plasma_frequency_eV": 2.76, "rms_fermi_velocity_1e5_m_per_s": 2.53, "resistivity_times_mean_free_path_1e-16_ohm_m2": 17.9, "lowest_plasma_frequency_eV": 2.73, "highest_plasma_frequency_eV": 2.78, "resistivity_times_mean_free_path_along_best_axis_1e-16_ohm_m2": 17.7, "resistivity_times_mean_free_path_along_worst_axis_1e-16_ohm_m2": 18.0, "spin_polarisation_of_current_percent": 10}, "structure": {"cell": {"a": 4.298, "c": 6.208}, "sites": [["Ti", "2g", 0, 0.5, 0.255], ["Mn", "1a", 0, 0, 0], ["Co", "1c", 0.5, 0.5, 0.5], ["Pt", "1b", 0.5, 0.5, 0], ["Pt", "1d", 0, 0, 0.5], ["Ga", "2g", 0, 0.5, 0.7462]], "relaxed_in": "r²SCAN", "starting_structure": "a calculated one from the Open Quantum Materials Database"}, "ground_state": {"method": "r²SCAN", "program": "dft", "energy_above_hull_meV_per_atom": 94, "magnetic_order": "ferrimagnetic", "kind_of_order_is_decided_in_this_method": false}, "notes_on_the_results": {"notes": ["The plasma frequency is 2.78 eV in the ab plane and 2.73 along c, with a root mean square of 2.76.", "The resistivity times λ is 18.0 × 10⁻¹⁶ Ω m² in the ab plane and 17.7 along c, with a harmonic mean of 17.9.", "The mean plasma frequency is 2.05 eV for the majority spin and 1.85 eV for the minority spin, which add in squares. In these sums the two spins have 0.21 and 0.44 states per eV and atom, with root-mean-square velocities of 3.35 and 2.05 × 10⁵ m/s. With one relaxation time, the current's spin polarisation is 10%, in favour of the majority spin.", "The remaining notes are on the crystal's structure and ground state.", "The magnetic order is undecided, since the lowest states are too close to rank with confidence."]}, "run_times": {"this_property": ["r²SCAN single point with band energies, 3 runs (8 atoms, 720 k-points, spin-polarised): from 12 s (bands at 75 k-points) to 34 s (bands at 320 k-points) on 16 vCPUs (AMD EPYC), summing to 65 s.", "BoltzTraP2, band interpolation and Boltzmann transport, 2 runs (8 atoms, 9 bands): 4 s (75 irreducible k-points) and 4 s (168 irreducible k-points) on 4 vCPUs (AMD EPYC).", "Together these used 18 vCPU-minutes."]}}